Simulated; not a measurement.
{"property": "capture of carriers at a defect's level", "host": "Hf₀.₅Zr₀.₅O₂ in hafnia's polar orthorhombic form, with Hf and Zr in alternate (001) planes", "formula": "HfZrO4", "space_group": "Pc", "defect": "W on a site of Hf next to a vacancy of Hf", "symbol": "W_Hf–v_Hf", "level": "(-1/-2)", "series": ["Capture at the levels of W_Hf–v_Hf in Hf₀.₅Zr₀.₅O₂ in hafnia's polar orthorhombic form, with Hf and Zr in alternate (001) planes", "Capture at the (-1/-2) level of W_Hf in Hf₀.₅Zr₀.₅O₂ in hafnia's polar orthorhombic form, with Hf and Zr in alternate (001) planes, alone and with a neighbouring defect", "Capture at the (-1/-2) level of v_Hf in Hf₀.₅Zr₀.₅O₂ in hafnia's polar orthorhombic form, with Hf and Zr in alternate (001) planes, alone and with a neighbouring defect"], "method": "Every value is calculated by DFT, and not measured, in our plane-wave PAW DFT code. Each is under its method's name: the screened hybrid HSE06; DD-r²SCAN, which is r²SCAN with a share of 1/ε∞ = 0.205 of unscreened exact exchange; the middle-range hybrid HISS; or plain r²SCAN, whose gap is too narrow. The cell has 144 sites, on r²SCAN's lattice, with one mean-value k-point and smooth cutoffs centred on 510 eV (HSE06 and HISS) and 540 eV (DD-r²SCAN and r²SCAN). Each charge's start came from a search of many sites, shapes and spins in r²SCAN and HSE06, on an earlier build. HSE06 relaxed those starts. To find two states that a downhill path joins, one charge's structure is then given the other charge and relaxed. Each method relaxed both states at those spins, and followed each along the line through the minima, with closed shells kept unpolarised. Lower electronic states were searched for at both minima's structures, and not at the other points. The points take a looser SCF tolerance than the default, which moved a test's energy by under 0.2 meV. Where the carrier leaves its orbital on the defect, the difference of the two curves is extended as a straight line. Levels have Kumagai and Oba's correction (Phys. Rev. B 89, 195205), and count from that method's own band edges. The ions beyond the cell are added, as a second vibration that a point charge displaces, to the relaxation energies, Huang–Rhys factors, light, barriers and cross-sections. Cross-sections follow Alkauskas, Yan and Van de Walle (Phys. Rev. B 90, 075202), on each method's anharmonic curves. All take HSE06's electron–phonon coupling with the bands within 26 meV of the edge, uncorrected for the cell's charge, and a point charge's Sommerfeld factor at HSE06's harmonic mean mass. That analysis is by our own code. There is no spin–orbit coupling, dispersion term, vibrational entropy or narrowing of the gap by vibrations.", "lab_check": {"result": "This kind missed most of the marks that were set before it was compared with measurements. Only its levels passed. The figures are HSE06's, mostly for Si, Ge and GaN, and no gate oxide or silicon nitride was checked.", "levels": "Passed in HSE06 and DD-r²SCAN, and missed in the other two. 55 of 57 were found, and missed by 0.13 eV on average (10% of the gap), and by up to 0.67. DD-r²SCAN's missed by 0.13, HISS's by 0.18 and r²SCAN's by 0.28. Differences within a host missed by 0.14 eV, which is 90% of their mean size, though those over 0.2 eV had the right sign in 93% of pairs. The only three in oxides (Ga₂O₃ and ZnO) were all about 0.4 eV too shallow (34 to 71% of their depth). HSE06's gaps of GaN and AlN are 8% too narrow, and the other hybrids' 5 to 16% too wide. Oxides' gaps may be further off.", "relaxation_energies": "Missed. 20 were too large by 0.17 eV on average (53% of the measured mean), as an offset and not a factor, and the other hybrids' were larger still. In GaN about 0.07 eV of that comes from how the measured ones are defined. Changes within a host were good to 28%, and those over 0.1 eV had the right sign in 96% of pairs. Ten phonon energies were 37% too low, largely as they leave out the ions beyond the cell.", "light": "Missed. All 16 energies were too low, by 0.45 eV on average (17%; DD-r²SCAN's missed by 12% and HISS's by 11%) and by up to 1.3 in ZnO, though changes over 0.2 eV within a host all had the right sign. Ten widths in GaN were within 11% on average, but their order was unreliable.", "cross_sections": "Missed badly. 30 of 44 got a value. The 16 that release under three times their relaxation energy were off by a median factor of 10, and by up to 10⁵. The other 14 were off by a median factor of about 6,000, and by up to 10¹⁰ or more, nearly all too low, as were all 7 at attractive centres.", "barriers": "Missed. The cross-sections' own had a value for only 11, which missed by 0.02 eV on average, or as much as their size. Of the 16 classical barriers on the curves, 8 were under 0.1 eV, and the rest were 0.12 to 2.3 eV. So a high barrier or a small cross-section here doesn't show that the real capture is slow."}, "known_error": "A random sample, of 69 levels of 25 defects, was repeated in HSE06 in a cell about twice as large, at one k-point. In gaps over 2 eV the levels moved by 0.3% of the gap on average, the relaxation energies by 1.5% of their mean and the barriers by 5% of theirs. In narrower gaps those were 1.3%, 7% and 27%, the last mostly in a few cases. Cross-sections typically moved under twofold, but at worst by over 10⁵ (in Ge). By the later, fuller set of those repeats, about one in nine distances between the minima, and one in seven Huang–Rhys factors, moved by 10% or more. Searching 26 crossings in all coordinates changed their barriers by about 20% of their mean, and lowered 5 by over 0.1 eV. In a small cell, VASP's HSE06 repeated 172 sums of the two relaxation energies to 0.3% of their mean in the wider gaps, and to 0.5% in the narrower. In one more it ended in another electronic state, and was 55% higher. A barrier that rests on an extended curve is rough. Searching 61 defects again, with three times the random moves, found a lower state at 7 of their 183 stable charges (4%).", "definitions": "Q is the mass-weighted distance along the straight line from the higher charge's minimum (x = 0) to the lower's (x = 1). A charge's relaxation energy is its energy at the other's structure above its own minimum. Its phonon energy is from the cell's curvature along Q about that minimum, and its Huang–Rhys factor counts the phonons in its relaxation. A barrier on the curves is the least classical energy at which the two states meet, with the carrier at its band's edge. Tunnelling or a crossing off the line can make a real activation energy far lower, and a repulsive centre's field adds to it. Marcus's is (released − λ)²/4λ, for the mean relaxation energy λ, where the two are within twofold. A capture is inverted if it releases more than the final charge's relaxation energy. Light's energies are vertical ones, between the level and that band's edge. They're given where they lie in the gap and both charges keep the carrier on the defect, and don't show that it glows. A width is at half height, for a Gaussian. It takes one vibration along the line for all those in the cell, and so is narrower than they would give wherever soft and stiff ones both take part. A cross-section is for direct capture by many phonons alone, into one final structure, and is the coefficient over √(3kT/m), with the density-of-states mass. It leaves out capture through excited or hydrogen-like states, other vibrations, Auger capture and light, so a real one can be far larger. The carrier is taken to be in its band, though many oxides trap holes by themselves. A host's atom between the sites, with an empty site beside it, has sometimes just swung aside by about 1 Å, with its bonds whole. A small v is a vacancy.", "notes_with_values_in_HSE06_unless_they_name_another_method": ["In this host HSE06 traps a hole with no defect, about 0.35 eV from its band's edge. So a defect binds one only by as much as its level is deeper than that.", "Some of these results are doubtful; see the notes after them."], "band_gap_eV": {"HSE06": 5.62, "DD-r²SCAN": 6.33, "HISS": 6.49, "r²SCAN": 4.47}, "level_above_valence_band_eV": {"HSE06": 1.46, "DD-r²SCAN": 1.91, "HISS": 2.09, "r²SCAN": 0.73}, "distance_between_the_minima_u½Å": {"HSE06": 3.36, "DD-r²SCAN": 3.33, "HISS": 3.32, "r²SCAN": 3.21}, "longest_move_of_an_atom_Å": {"HSE06": 0.26, "DD-r²SCAN": 0.26, "HISS": 0.27, "r²SCAN": 0.24}, "part_of_each_relaxation_energy_from_ions_beyond_the_cell_eV": 0.29, "states": [{"charge": -1, "net_spin_μB": 1, "structure_in_HSE06": "One W lies on a 7-fold site of Hf, with 7 O at 1.74 to 2.30 Å. A 7-fold site of Hf is empty, 3.78 Å from the W.", "relaxation_is_a_rough_one_from_an_extended_curve_in": "r²SCAN", "relaxation_energy_eV": {"HSE06": 1.35, "DD-r²SCAN": 1.55, "HISS": 1.71, "r²SCAN": 1.27}, "phonon_energy_meV": {"HSE06": 31, "DD-r²SCAN": 32, "HISS": 33, "r²SCAN": 29}, "Huang_Rhys_factor": {"HSE06": 38.0, "DD-r²SCAN": 43.0, "HISS": 47.0, "r²SCAN": 37.0}}, {"charge": -2, "net_spin_μB": 0, "structure_in_HSE06": "One W lies on a 7-fold site of Hf, with 7 O at 1.74 to 2.25 Å. A 7-fold site of Hf is empty, 3.77 Å from the W.", "relaxation_energy_eV": {"HSE06": 1.69, "DD-r²SCAN": 1.71, "HISS": 1.78, "r²SCAN": 1.52}, "phonon_energy_meV": {"HSE06": 34, "DD-r²SCAN": 35, "HISS": 36, "r²SCAN": 33}, "Huang_Rhys_factor": {"HSE06": 45.0, "DD-r²SCAN": 44.0, "HISS": 45.0, "r²SCAN": 41.0}}], "electron_capture": {"reaction": "W_Hf–v_Hf(-1) + e⁻ → W_Hf–v_Hf(-2)", "centre": "repulsive", "energy_released_eV": {"HSE06": 4.16, "DD-r²SCAN": 4.42, "HISS": 4.4, "r²SCAN": 3.74}, "Marcus's_barrier_eV": {"HSE06": 1.14, "DD-r²SCAN": 1.2, "HISS": 1.01, "r²SCAN": 0.98}, "emitted_light_eV": {"HSE06": 2.47, "DD-r²SCAN": 2.71, "HISS": 2.62, "r²SCAN": 2.21}, "its_width_at_0_K_eV": {"HSE06": 0.61, "DD-r²SCAN": 0.61, "HISS": 0.62, "r²SCAN": 0.59}, "absorbed_light_that_frees_the_carrier_eV": {"HSE06": 5.5, "DD-r²SCAN": 5.97, "HISS": 6.12}, "direct_multiphonon_cross_section_at_300_K_cm²": {"HSE06": "under 1e-24", "DD-r²SCAN": "under 1e-24", "HISS": "under 1e-24", "r²SCAN": "under 1e-24"}, "in_HSE06": {"coupling_eV_per_u½Å": 0.024, "coupling_taken_at": "W_Hf–v_Hf(-1)", "Sommerfeld_factor_at_300_K": 0.015}}, "hole_capture": {"reaction": "W_Hf–v_Hf(-2) + h⁺ → W_Hf–v_Hf(-1)", "centre": "attractive", "energy_released_eV": {"HSE06": 1.46, "DD-r²SCAN": 1.91, "HISS": 2.09, "r²SCAN": 0.73}, "barrier_rests_on_an_extended_curve_in": "HSE06, DD-r²SCAN, HISS and r²SCAN", "barrier_on_the_curves_eV": {"HSE06": 0.0, "DD-r²SCAN": 0.03, "HISS": 0.03, "r²SCAN": 0.06}, "Marcus's_barrier_eV": {"HSE06": 0.0, "DD-r²SCAN": 0.01, "HISS": 0.02, "r²SCAN": 0.08}, "emitted_light_eV": {"HSE06": 0.11, "DD-r²SCAN": 0.36, "HISS": 0.38}, "absorbed_light_that_frees_the_carrier_eV": {"HSE06": 3.15, "DD-r²SCAN": 3.62, "HISS": 3.87, "r²SCAN": 2.26}, "doubts_on_the_cross_section": "A value over 1.7e-14 cm² passes what s-wave scattering allows at 300 K, so it only shows that the capture is very fast.", "direct_multiphonon_cross_section_at_300_K_cm²": {"HSE06": 2.8e-13, "DD-r²SCAN": 1.4e-13, "HISS": 1.4e-13, "r²SCAN": 2.6e-14}, "its_range_among_the_hybrids_in_decades": 0.3, "in_HSE06": {"coupling_eV_per_u½Å": 0.022, "coupling_taken_at": "W_Hf–v_Hf(-1)", "Sommerfeld_factor_at_300_K": 18.0, "coefficient_at_300_K_cm³_per_s": 2.1e-06, "cross_section_cm²": {"150 K": 6.6e-13, "450 K": 1.6e-13}, "its_activation_energy_near_300_K_eV": -0.03}}, "agreement_between_methods": {"the_level_lies": {"in the gap's lower half": "HSE06, DD-r²SCAN, HISS and r²SCAN"}, "the_lower_barrier_on_the_curves_is": {"the hole's": "HSE06, DD-r²SCAN, HISS and r²SCAN"}, "the_electron's_capture_is": {"inverted": "HSE06, DD-r²SCAN, HISS and r²SCAN"}, "the_hole's_capture_is": {"inverted": "HSE06, DD-r²SCAN and HISS", "not inverted": "r²SCAN"}, "range_of_λ_among_the_hybrids_as_percent_of_its_mean": 14}, "atoms_in_HSE06": {"orbital_that_takes_the_carrier": "By Löwdin's projections at x = 0.5 and one k-point, which can make like atoms differ, it has 69% on O7 (mostly p) and 12% on O15 (mostly p), and 5% on the half of the atoms that is furthest from the defect.", "bonds_and_near_distances_that_change_most_Å_from_-1_to_-2": ["Zr1–O14 2.224 → 2.438", "Zr1–O7 2.146 → 1.935", "O7–O12 3.254 → 3.075", "O7–O13 3.354 → 3.503", "O7–Hf1 2.127 → 1.999", "Hf1–O18 2.087 → 2.196", "O7–O10 4.065 → 3.966", "Zr1–O19 2.113 → 2.203", "O15–Zr2 2.151 → 2.073"], "shortest_distances_between_a_vacancy's_neighbours_Å": ["O–O 2.71 → 2.71 (2.53 in the perfect crystal)", "O–O 2.73 → 2.74 (2.53 in the perfect crystal)", "O–O 2.74 → 2.75 (2.53 in the perfect crystal)", "O–O 2.88 → 2.89 (2.66 in the perfect crystal)", "O–O 2.85 → 2.94 (2.72 in the perfect crystal)", "O–O 2.90 → 2.90 (2.54 in the perfect crystal)"], "columns": "atom | place at x = 0, in Å from the defect's middle | move to x = 1, in Å | moments at x = 0 and 1, in μB | Bader charges likewise", "nearest_atoms": ["W1 | 1.33 -1.34 0.00 | -0.02 -0.01 0.00 | 0.00 0.00 | 3.19 3.18", "O1 | 0.58 0.02 -0.78 | 0.00 0.00 0.01 | 0.00 0.00 | -1.04 -1.04", "O2 | 1.77 -0.40 1.61 | -0.01 0.00 0.00 | 0.00 0.00 | -1.27 -1.28", "O3 | 2.21 -2.60 -1.20 | 0.00 -0.01 0.00 | 0.00 0.00 | -1.29 -1.29", "O4 | 0.05 -2.29 1.15 | 0.00 -0.01 0.02 | 0.00 0.00 | -1.31 -1.31", "O5 | 3.07 -0.45 -0.60 | -0.01 -0.01 -0.01 | 0.00 0.00 | -1.32 -1.32", "O7 | -2.20 -0.61 -0.68 | -0.13 0.17 -0.15 | 0.79 0.00 | -0.81 -1.26", "O8 | -2.87 2.38 1.34 | -0.01 0.01 0.01 | 0.00 0.00 | -1.30 -1.30", "O9 | -0.28 -2.37 -1.28 | 0.01 0.01 0.04 | 0.01 0.00 | -1.34 -1.35", "O10 | -0.07 2.79 -1.37 | -0.01 0.00 0.00 | 0.00 0.00 | -1.34 -1.34", "O11 | -0.02 2.81 1.37 | 0.00 0.00 0.00 | 0.00 0.00 | -1.31 -1.32", "O12 | -3.05 2.45 -1.38 | -0.02 0.04 -0.01 | 0.00 0.00 | -1.32 -1.31", "O13 | -0.78 0.34 2.21 | 0.00 0.01 0.01 | 0.00 0.00 | -1.27 -1.27", "Zr1 | -1.63 -1.35 -2.61 | -0.08 0.08 0.15 | 0.01 0.00 | 2.73 2.70", "Hf1 | -4.04 -1.35 0.08 | 0.13 0.03 -0.07 | 0.01 0.00 | 2.77 2.76", "O16 | 0.46 0.38 4.51 | 0.00 0.00 0.00 | 0.00 0.00 | -1.37 -1.38", "O17 | 1.85 4.72 1.82 | -0.01 0.00 -0.01 | 0.00 0.00 | -1.36 -1.36", "Zr2 | -4.30 -3.71 -2.51 | 0.00 0.00 -0.02 | 0.01 0.00 | 2.73 2.73"]}, "curves_in_HSE06": {"columns": "x | Q in u½Å | the cell's energy in eV above its own minimum, of W_Hf–v_Hf(-1) | of W_Hf–v_Hf(-2). Brackets mark a point that the curve leaves out, as one charge's electrons are changing their state there or before it, and a dash one that wasn't obtained.", "points": ["-1.41 | -4.75 | 2.600 | (6.796)", "-1.04 | -3.48 | 1.399 | 5.145", "-0.68 | -2.28 | 0.600 | 3.679", "-0.33 | -1.11 | 0.142 | 2.404", "0.00 | 0.00 | 0.000 | 1.404", "0.25 | 0.84 | 0.081 | 0.809", "0.50 | 1.68 | 0.317 | 0.368", "0.75 | 2.52 | 0.693 | 0.094", "1.00 | 3.36 | (1.063) | 0.000", "1.31 | 4.38 | (1.212) | 0.148", "1.62 | 5.42 | (1.665) | 0.607", "1.93 | 6.47 | (2.453) | 1.405", "2.25 | 7.57 | (3.636) | 2.601"]}, "host_crystal": {"primitive_cell_Å": ["0.0000 5.0511 0.0000", "-0.0077 0.0000 5.0781", "5.2654 0.0000 -0.0080"], "supercell_matrix": [[-2, 1, -1], [1, -2, -1], [-1, -2, 1]], "nearest_image_Å": 12.5, "means_over_directions_in_r²SCAN": {"optical_permittivity": 4.88, "static_permittivity": 23.6, "mean_longitudinal_optical_phonon_meV": 83}, "masses_of_one_band_and_valley_in_HSE06": {"electron": {"density_of_states": 1.8, "harmonic_mean": 1.8}, "hole": {"density_of_states": 2.5, "harmonic_mean": 1.7}}}, "notes_on_the_results": {"notes_with_values_in_HSE06_unless_they_name_another_method": ["W_Hf–v_Hf(-1) is never the lowest charge (a negative U), by at least 0.18 eV: +1 and -2 are equal at 1.65 eV from the valence band's edge.", "In HSE06 and r²SCAN the carrier changes its orbital on the defect between the minima. The curves keep to one orbital, so barriers beyond that change are less sure."]}, "run_times": ["HSE06 relaxation and search for lower electronic states in our DFT code, 3 runs (143 atoms): 29 to 36 s each on one H100.", "HSE06 in our DFT code: both charges' relaxations, the points of both curves, and the searches for lower electronic states (143 atoms): 250 s on one H100.", "HSE06 relaxation of the perfect supercell, and band edges in the primitive cell, in our DFT code (144 atoms): 24 s on one H200.", "HSE06 electron–phonon couplings with the band edges in our DFT code (143 atoms): 155 s on one H100.", "DD-r²SCAN in our DFT code: both charges' relaxations, the points of both curves, and the searches for lower electronic states (143 atoms): 352 s on one H100.", "DD-r²SCAN relaxation of the perfect supercell, and band edges in the primitive cell, in our DFT code (144 atoms): 24 s on one H200.", "HISS in our DFT code: both charges' relaxations, the points of both curves, and the searches for lower electronic states (143 atoms): 347 s on one H100.", "HISS relaxation of the perfect supercell, and band edges in the primitive cell, in our DFT code (144 atoms): 34 s on one H200.", "r²SCAN in our DFT code: both charges' relaxations, the points of both curves, and the searches for lower electronic states (143 atoms): 1,246 s on 32 vCPUs (AMD EPYC 9755).", "r²SCAN relaxation of the perfect supercell, and band edges in the primitive cell, in our DFT code (144 atoms): 17 s on 32 vCPUs (AMD EPYC)."]}